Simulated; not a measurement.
{"formula": "Sr2PdO3", "space_group": "Immm", "property": "Seebeck coefficient against doping and temperature", "of": {"carriers": "electrons"}, "method": {"name": "Boltzmann equation at a constant relaxation time, on r²SCAN's bands with spin–orbit coupling", "program": "The DFT code and BoltzTraP2 26.3.1", "known_error": "In our tests on 18 doped crystals with gaps under 1 eV in r²SCAN, it missed 76 measured coefficients by 24 μV/K in the median, and nine in ten by under 100."}, "notes": ["BoltzTraP2 interpolated the bands from 555 k-points that symmetry leaves distinct, and misses further points near the edges by about 1 meV.", "The undoped values hang on the gap, and the coefficient above all on the assumption that electrons and holes have the same relaxation time. At 300 K they hold only for a perfect crystal, since a real one's defects can outnumber so few carriers. At 300 K the coefficient can be tens of μV/K off, since the sums count no state over 18 kT from the Fermi level.", "Each mass is that of one parabolic band with as many electrons and the same conductivity or Seebeck coefficient. Those are of the electrons alone, and count the undoped crystal's own among them.", "While one sign of carrier conducts, the coefficient depends on how the relaxation time changes with energy, and not on its length. The second set of values has scattering in proportion to the density of states, which in doped crystals missed measurements by more, nearly always falling short, and sometimes had the wrong sign.", "The highest power factor is sought among the dopings of 10¹⁷ to 10²¹ per cm³ that give the coefficient the carriers' own sign, and leave the Fermi level within 0.5 eV of the gap.", "Doping only moves the Fermi level in the static crystal's bands, which is crude at 10²¹ per cm³. Phonon drag and polarons are left out, and whether the crystal can be so doped or so heated isn't calculated."], "caution": "Some of these results are doubtful; see the notes after them.", "structure": {"cell": {"a": 3.533, "b": 4, "c": 12.797}, "sites": [["Sr", "4i", 0, 0, 0.353], ["Pd", "2a", 0, 0, 0], ["O", "2d", 0.5, 0, 0.5], ["O", "4i", 0, 0, 0.1602]], "relaxed_in": "r²SCAN", "starting_structure": "a measured one from the Crystallography Open Database"}, "values": {"net_doping_per_cm3": [1e+18, 1e+19, 1e+20, 1e+21], "seebeck_coefficient_microvolt_per_K": {"300 K": [-602, -404, -212, -47], "600 K": [-394, -455, -275, -88], "900 K": [-236, -277, -296, -118]}, "seebeck_coefficient_with_scattering_by_density_of_states_microvolt_per_K": {"300 K": [-546, -351, -179, -43], "600 K": [-513, -443, -257, -79], "900 K": [-364, -366, -291, -110]}, "seebeck_coefficient_by_axis_microvolt_per_K": {"a": {"300 K": [-606, -408, -216, -50], "600 K": [-312, -449, -276, -81], "900 K": [-182, -232, -284, -95]}, "b": {"300 K": [-603, -405, -213, -47], "600 K": [-396, -456, -275, -88], "900 K": [-238, -278, -297, -118]}, "c": {"300 K": [-513, -315, -127, -18], "600 K": [-469, -387, -198, -43], "900 K": [-246, -266, -231, -67]}}, "conductivity_over_relaxation_time_1e18_per_ohm_m_s": {"300 K": [0.054, 0.54, 5.4, 50], "600 K": [0.16, 0.55, 5.2, 49], "900 K": [1.4, 1.6, 5.2, 47]}, "conductivity_over_relaxation_time_by_axis_1e18_per_ohm_m_s": {"a": {"300 K": [0.0045, 0.045, 0.45, 4.5], "600 K": [0.015, 0.047, 0.44, 4.2], "900 K": [0.13, 0.14, 0.45, 3.8]}, "b": {"300 K": [0.16, 1.6, 16, 140], "600 K": [0.46, 1.6, 15, 140], "900 K": [4.0, 4.6, 15, 140]}, "c": {"300 K": [0.0022, 0.021, 0.15, 0.41], "600 K": [0.0028, 0.011, 0.09, 0.39], "900 K": [0.017, 0.02, 0.067, 0.36]}}, "undoped_seebeck_coefficient_microvolt_per_K": {"300 K": -587, "600 K": -320, "900 K": -230}, "undoped_seebeck_coefficient_with_scattering_by_density_of_states_microvolt_per_K": {"300 K": -925, "600 K": -503, "900 K": -363}, "undoped_seebeck_coefficient_by_axis_microvolt_per_K": {"a": {"300 K": -175, "600 K": -214, "900 K": -175}, "b": {"300 K": -598, "600 K": -323, "900 K": -232}, "c": {"300 K": -944, "600 K": -467, "900 K": -242}}, "undoped_conductivity_over_relaxation_time_1e18_per_ohm_m_s": {"300 K": 0.00021, "600 K": 0.14, "900 K": 1.4}, "undoped_conductivity_over_relaxation_time_by_axis_1e18_per_ohm_m_s": {"a": {"300 K": 2.3e-05, "600 K": 0.013, "900 K": 0.13}, "b": {"300 K": 0.00061, "600 K": 0.4, "900 K": 4.0}, "c": {"300 K": 6.9e-06, "600 K": 0.0023, "900 K": 0.017}}, "undoped_carriers_of_each_sign_per_cm3": {"300 K": 3100000000000000.0, "600 K": 2.1e+18, "900 K": 2.2e+19}, "fermi_level_above_the_conduction_band_bottom_eV": {"300 K": [-0.11, -0.05, 0.02, 0.17], "600 K": [-0.23, -0.16, -0.03, 0.16], "900 K": [-0.22, -0.21, -0.1, 0.15]}, "conductivity_mass_in_electron_masses": {"300 K": [0.52, 0.52, 0.53, 0.56], "600 K": [0.54, 0.54, 0.55, 0.58], "900 K": [0.56, 0.56, 0.57, 0.6]}, "seebeck_mass_in_electron_masses": {"300 K": [2.3, 2.3, 2.3, 1.6], "600 K": [2.0, 2.0, 1.9, 1.5], "900 K": [1.7, 1.7, 1.7, 1.5]}, "highest_power_factor_over_relaxation_time_1e10_W_per_m_K2_s": {"300 K": 26, "600 K": 51, "900 K": 73}, "doping_at_that_power_factor_per_cm3": {"300 K": 2e+20, "600 K": 4e+20, "900 K": 5e+20}, "seebeck_coefficient_at_that_power_factor_microvolt_per_K": {"300 K": -160, "600 K": -168, "900 K": -170}, "gap_of_these_bands_eV": 0.57}, "ground_state": {"method": "r²SCAN", "program": "dft", "energy_above_hull_meV_per_atom": 0, "magnetic_order": "none"}, "notes_on_the_results": {"notes": ["The undoped crystal's own electrons and holes change the coefficient by 10 μV/K or more up to 10¹⁹ per cm³ at 600 K and up to 10²⁰ at 900 K, and the second set's often at heavier doping and lower temperature too. Those values hang on the gap, and on giving electrons and holes the same relaxation time. r²SCAN usually makes a gap too narrow. HSE06 gives these bands a gap of 2.03 eV.", "The bands have a gap of 0.57 eV, against a gap of 0.58 eV without spin–orbit coupling.", "Within 0.3 eV of their bottom, the conduction bands have minima at Γ (one valley).", "The values without an axis are for grains of all orientations side by side. It can conduct under 5% as well along a and along c as it does at best, so the coefficient there is of little use, and a few carriers of the other sign can set it.", "The remaining notes are on the crystal's structure and ground state.", "In our tests on compounds of Rh, Ir, Pd, Pt or Au with oxygen or a halogen, so narrow a gap in r²SCAN was typically 45 to 65% narrower than HSE06's, which may itself be too wide."]}, "run_times": {"this_property": ["r²SCAN+SOC single point with band energies, 3 runs (6 atoms, 240 k-points): from 11 s (bands at 80 k-points) to 19 s (bands at 257 k-points) on 16 vCPUs (AMD EPYC), summing to 45 s.", "BoltzTraP2, band interpolation and Boltzmann transport (6 atoms, 5 bands, 555 irreducible k-points): 7 s on 4 vCPUs (AMD EPYC).", "BoltzTraP2, band interpolation and search for valleys (6 atoms, 5 bands, 555 irreducible k-points): 5 s on 4 vCPUs (AMD EPYC).", "Together these used 13 vCPU-minutes."]}}